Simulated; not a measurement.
{"formula": "Au7Sn", "space_group": "C2/m", "property": "Mössbauer parameters", "of": {"nucleus": "197Au"}, "method": {"name": "r²SCAN", "program": "dft", "known_error": "Those of linear gold(I) were 11 to 38% too small, and those of square-planar gold(III) up to 1.9 mm/s off, most of all where the measured one is near zero."}, "notes": ["Spin–orbit coupling is left out, which can move the gradients at and beside Au and Sn. In our tests it moved some heavy elements' by next to nothing, and Bi's in Bi₂Se₃ by over half."], "caution": "Some of these results are doubtful; see the notes after them.", "structure": {"cell": {"a": 9.425, "b": 4.186, "c": 8.19, "beta": 115.54}, "sites": [["Au", "2a", 0, 0, 0], ["Au", "4i", 0.2456, 0, 0.3691], ["Au", "4i", 0.2522, 0, 0.8788], ["Au", "4i", 0.4996, 0, 0.2472], ["Sn", "2c", 0, 0, 0.5]], "relaxed_in": "r²SCAN", "starting_structure": "a calculated one from the Alexandria database"}, "values": {"sites": {"Au1": {"isomer_shift_mm_per_s": null, "quadrupole_splitting_mm_per_s": 0.28, "Vzz_1e21_V_per_m2": 2.45, "asymmetry": 0.62, "Vzz_axis": "at 47° to its shortest bond (to Au)"}, "Au2": {"isomer_shift_mm_per_s": null, "quadrupole_splitting_mm_per_s": 0.58, "Vzz_1e21_V_per_m2": 4.96, "asymmetry": 0.79, "Vzz_axis": "at 64° to its shortest bond (to Au)"}, "Au3": {"isomer_shift_mm_per_s": null, "quadrupole_splitting_mm_per_s": 0.5, "Vzz_1e21_V_per_m2": 4.69, "asymmetry": 0.26, "Vzz_axis": "along its bonds to Au and Sn"}, "Au4": {"isomer_shift_mm_per_s": null, "quadrupole_splitting_mm_per_s": -0.58, "Vzz_1e21_V_per_m2": -5.48, "asymmetry": 0.14, "Vzz_axis": "at 49° to its shortest bond (to Au)"}}}, "ground_state": {"method": "r²SCAN", "program": "dft", "energy_above_hull_meV_per_atom": 40, "magnetic_order": "none"}, "notes_on_the_results": {"notes": ["The parameters are for atoms at rest. Velocities are for the γ ray of 77.3 keV. The splitting has the sign of eQVzz, for the ground level's tabulated quadrupole moment Q of +547 mb (Stone, IAEA, INDC(NDS)-0833, 2021). A site's number counts its element's sites in the structure's order.", "At Au1 the isomer shift comes out as −1.07 mm/s.", "At Au1, a coarser mesh of k-points changes the quadrupole splitting by 0.01 mm/s.", "At Au2 the isomer shift comes out as −0.10 mm/s.", "At Au3 the isomer shift comes out as −0.82 mm/s.", "At Au4 the isomer shift comes out as −0.38 mm/s.", "By Löwdin's projections in the DFT code, Au2's d orbitals hold 9.74 electrons, and dxy + dx²−y² − (dxz + dyz)/2 − dz² is +0.02, with z along the axis of Vzz; Au3's d orbitals hold 9.77 electrons, and dxy + dx²−y² − (dxz + dyz)/2 − dz² is +0.02, with z along the axis of Vzz; Au4's d orbitals hold 9.75 electrons, and dxy + dx²−y² − (dxz + dyz)/2 − dz² is −0.02, with z along the axis of Vzz. These counts move charge from anions to cations, so they compare only between sites with like neighbours, and to about 0.03 electron. A positive imbalance makes Vzz more positive, but uneven p orbitals, which aren't counted, often outweigh it.", "The isomer shift is against a source in Pt, from the density at the nucleus by a straight line that is fitted to the measured shifts of 12 sites. It misses those by nearly a fifth of their range, so the shift isn't given as a value.", "The remaining notes are on the crystal's structure and ground state.", "The crystal's relaxation began in space group P-1 with 8 atoms in the primitive cell, and ended within 0.03 Å of the higher symmetry of space group C2/m."]}, "run_times": {"this_property": ["r²SCAN single point with electric field gradients (8 atoms, 2,880 k-points): 2.0 min on 16 vCPUs (Intel Xeon).", "r²SCAN single point with electric field gradients on a coarser k-mesh as a check (8 atoms, 1,320 k-points): 3.1 min on 16 vCPUs (Intel Xeon).", "r²SCAN single point (8 atoms, 600 k-points): 21 s on 16 vCPUs (AMD EPYC).", "Together these used 87 vCPU-minutes."]}}